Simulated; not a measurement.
{"formula": "C14H14O2S", "space_group": "Pc", "property": "refractive index and optical absorption", "method": {"name": "r²SCAN+rVV10 by independent particles, moved to HSE06's gap, without excitons, local fields, phonons or spin–orbit coupling", "program": "dft", "known_error": "In our tests on three crystals of molecules or rare-gas atoms the refractive index was 6 to 9% too high, partly because their relaxed cells are denser than the measured ones."}, "notes": ["Local fields, which are strong in a molecule or a molecular ion, would lower the index most along its bonds, and can halve the birefringence, though they hardly changed a carbonate's.", "The onsets rest on HSE06's gap, which is too narrow in such crystals, and leave out excitons, which lower a real edge and so take back much of that error, or reverse it. In our two tests, that gap lay 0.3 and 0.4 eV above the measured edge of absorption.", "The remaining notes are on the crystal's structure and ground state.", "In a crystal of molecules, the gap in r²SCAN+rVV10 was typically 35 to 45% narrower than by G₀W₀ in our tests."], "values": {"refractive_index_at_long_wavelengths": 1.79, "electronic_permittivity": 3.19, "refractive_index_at_589_nm": 1.83, "refractive_index_at_589_nm_by_polarisation": {"at 11° from a": 1.66, "along b": 1.85, "at 16° from c": 1.97}, "birefringence_at_long_wavelengths": 0.274, "birefringence_at_589_nm": 0.312, "abbe_number": 25, "onset_of_direct_absorption_at_1_per_μm_eV": 4.84, "onset_above_band_gap_eV": 0.05, "onset_of_direct_absorption_at_10_per_μm_eV": 4.89, "direct_absorption_at_589_nm_per_μm": 0, "efficiency_of_an_ideal_solar_cell_0.5_μm_thick_by_direct_absorption_percent": 0.0}, "structure": {"cell": {"a": 7.369, "b": 5.574, "c": 15.409, "beta": 116.84}, "sites": [["C", "2a", 0, 0.0057, 0], ["C", "2a", 0.0416, 0.1711, 0.4477], ["C", "2a", 0.0524, 0.0337, 0.5974], ["C", "2a", 0.1359, 0.3856, 0.4909], ["C", "2a", 0.1454, 0.2481, 0.6415], ["C", "2a", 0.1877, 0.4223, 0.5885], ["C", "2a", 0.4923, 0.1226, 0.9906], ["C", "2a", 0.5482, 0.3256, 0.9559], ["C", "2a", 0.5472, 0.0994, 0.0892], ["C", "2a", 0.5713, 0.1331, 0.2884], ["C", "2a", 0.6619, 0.5042, 0.0206], ["C", "2a", 0.6588, 0.2802, 0.1542], ["C", "2a", 0.717, 0.4816, 0.119], ["C", "2a", 0.7186, 0.2661, 0.2614], ["H", "2a", 0.0204, 0.1022, 0.1389], ["H", "2a", 0.1684, 0.5199, 0.4489], ["H", "2a", 0.1811, 0.2805, 0.7169], ["H", "2a", 0.2596, 0.4106, 0.1224], ["H", "2a", 0.4051, 0.0186, 0.4407], ["H", "2a", 0.4235, 0.2219, 0.2572], ["H", "2a", 0.5023, 0.345, 0.8787], ["H", "2a", 0.5008, 0.0597, 0.6144], ["H", "2a", 0.5495, 0.0511, 0.7619], ["H", "2a", 0.6265, 0.1273, 0.3669], ["H", "2a", 0.7081, 0.3371, 0.4951], ["H", "2a", 0.7491, 0.4477, 0.292], ["H", "2a", 0.8044, 0.3783, 0.6693], ["H", "2a", 0.9278, 0.1714, 0.9647], ["O", "2a", 0.1086, 0.2553, 0.2978], ["O", "2a", 0.9441, 0.1314, 0.8038], ["S", "2a", 0.9691, 0.1245, 0.3229]], "relaxed_in": "r²SCAN+rVV10", "starting_structure": "a measured one from the Crystallography Open Database"}, "ground_state": {"method": "r²SCAN+rVV10", "program": "dft", "energy_above_hull_meV_per_atom": 171, "magnetic_order": "none"}, "notes_on_the_results": {"notes": ["Every transition is moved up by 0.77 eV, which makes the least direct gap 4.82 eV, as in HSE06. The band gap in HSE06 is 4.78 eV, and without phonons nothing is absorbed between the two.", "The transition across r²SCAN+rVV10's least direct gap, at Γ, is weak: its Kane energy 2|p|²/m is 0.59 eV, as a mean over polarisations. The first transition at that point whose mean Kane energy is 1 eV or more lies 0.48 eV higher. But absorption is strong just above that gap, so the transition across the least direct gap doesn't describe the edge.", "The polarisations' onsets lie close together: their spread, from where one reaches 1 per μm to where all do, is 0.06 eV.", "Up to 12 eV, the mean ε₂, smoothed by 0.1 eV, has peaks of 2.5 at 5.0 eV and 8.0 at 6.1 eV.", "The remaining notes are on the crystal's structure and ground state.", "Its volume ends 5% smaller than in the measured structure from which it began. The calculation leaves out thermal and zero-point expansion."]}, "run_times": {"this_property": ["HSE06 single point with band energies (62 atoms, 12 k-points, bands at 9 k-points): 44 s on 16 vCPUs (Intel Xeon).", "r²SCAN+rVV10 single point with independent-particle optics (62 atoms, 36 k-points, 18-point k-mesh for the optics, 230 bands, k·p interpolation between the k-points): 40 s on 16 vCPUs (Intel Xeon).", "r²SCAN+rVV10 single point with independent-particle optics (62 atoms, 36 k-points, 1 k-point for the optics, 91 empty bands): 32 s on 16 vCPUs (Intel Xeon).", "Together these used 31 vCPU-minutes."]}}